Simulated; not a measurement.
{"formula": "BaAgSn2S6", "space_group": "C2/c", "property": "relaxed structure and formation energy", "method": {"name": "r²SCAN+rVV10", "program": "dft"}, "notes": ["A learned potential took the relaxation's first steps, and DFT finished it. No distortion of lower symmetry was looked for, except any that an order of spins or orbitals brings, so the crystal may be unstable against one.", "The values with spin–orbit coupling rest on a further run, with no atom moved. All the others leave it out.", "The hull is built from a list of measured and predicted phases of these elements, in the same method. Most of those were relaxed by a learned potential and then loosely by DFT, which in a few left the potential's cell as it was.", "In our tests the cohesive energies of 22 transition metals missed by 0.4 eV per atom on average, and a compound carries its elements' errors in proportion.", "The states at the Fermi level are averaged over about 0.1 eV.", "A label such as S1 counts that element's sites, in the structure's order.", "Our list of phases has no other structure of this formula, so none was compared."], "caution": "Some of these results are doubtful; see the notes after them.", "values": {"formation_energy_eV_per_atom": -0.768, "energy_above_hull_meV_per_atom": 105, "cohesive_energy_eV_per_atom": 3.85, "band_gap_eV": 0.0, "states_at_fermi_level_per_eV_per_atom": 0.32, "unenhanced_sommerfeld_coefficient_mJ_per_K2_per_mol_of_atoms": 0.75, "density_g_per_cm3": 4.34, "volume_Å3_per_atom": 25.81, "magnetic_order": "none", "formation_energy_with_spin_orbit_eV_per_atom": -0.765, "band_gap_with_spin_orbit_eV": 0.0, "states_at_fermi_level_with_spin_orbit_per_eV_per_atom": 0.32, "dimensions_of_bonding": 3, "is_polar": false, "nearest_neighbours_Å": {"Sn–S": 2.41, "Ag–S": 2.42, "Ba–S": 3.25}, "neighbours": {"Ag": "6 S (2 at 2.42, 2 at 2.67 and 2 at 2.87 Å)", "Ba": "8 S (2 at 3.25, 2 at 3.28 and 4 at 3.34 Å)", "Sn": "5 S at 2.41 to 2.75 Å", "S1": "1 Sn at 2.41 Å, 2 Ag at 2.42 and 2.87 Å and 1 Ba at 3.28 Å", "S2": "2 Sn at 2.42 and 2.59 Å (114° apart) and 2 Ba at 3.25 and 3.34 Å", "S3": "2 Sn at 2.41 and 2.75 Å, 1 Ag at 2.67 Å and 1 Ba at 3.34 Å"}, "shortest_distances_of_other_pairs_Å": {"Ag–Sn": 3.61, "Sn–Sn": 3.65}, "lowest_mixture_of_other_formulas": [{"formula": "BaAg2SnS4", "space_group": "I222", "share_of_atoms": 0.4, "formation_energy_eV_per_atom": -0.932, "structure_is_from": "the Materials Project"}, {"formula": "SnS2", "space_group": "P-3m1", "share_of_atoms": 0.3, "formation_energy_eV_per_atom": -0.521, "structure_is_from": "the Materials Project"}, {"formula": "BaSnS3", "space_group": "Pnma", "share_of_atoms": 0.25, "formation_energy_eV_per_atom": -1.373, "structure_is_from": "the Materials Project"}, {"formula": "S", "share_of_atoms": 0.05}], "energy_above_that_mixture_meV_per_atom": 105}, "structure": {"cell": {"a": 14.149, "b": 11.69, "c": 6.777, "beta": 112.94}, "sites": [["Ag", "4e", 0, 0.1034, 0.25], ["Ba", "4e", 0, 0.6917, 0.25], ["Sn", "8f", 0.2329, 0.3944, 0.3892], ["S", "8f", 0.1016, 0.0803, 0.6296], ["S", "8f", 0.1285, 0.484, 0.5551], ["S", "8f", 0.161, 0.2137, 0.2271]], "relaxed_in": "r²SCAN+rVV10", "before_relaxation": {"source": "a calculated one from the Alexandria database", "space_group": "C2/c", "cell": {"a": 14.314, "b": 11.851, "c": 6.902, "beta": 112.62}, "sites": [["Ag", "4e", 0, 0.1026, 0.25], ["Ba", "4e", 0, 0.6912, 0.25], ["Sn", "8f", 0.2331, 0.394, 0.3929], ["S", "8f", 0.101, 0.0797, 0.6238], ["S", "8f", 0.1296, 0.4865, 0.5577], ["S", "8f", 0.1609, 0.2148, 0.2307]]}}, "notes_on_the_results": {"notes": ["In a separate calculation of its elastic constants at 0 K, a strain lowered the structure's energy, so it came out mechanically unstable. These values are for it undistorted.", "Through its 6 S, Ag shares edges with 2 Ag, 3 Ba and 2 Sn, and corners with 4 Sn. Through its 8 S, Ba shares edges with 3 Ag, 2 Ba and 4 Sn, and corners with 6 Sn. Through its 5 S, Sn shares edges with 1 Ag, 2 Ba and 1 Sn, and corners with 2 Ag, 3 Ba and 2 Sn (Sn–S–Sn 114°).", "The formation energy is relative to fcc Ag, bcc Ba, grey Sn and orthorhombic S₈.", "No lower state came from starting with parallel or opposed spins."], "on_the_method": {"known_error": "On compounds with a large volume per atom in our tests, it missed measured formation enthalpies by 0.06 eV per atom and volumes by 1.7% on average. Its competing phases and elements may have used any of our builds. Put on one zero, their energies agreed within 0.13 meV per atom in nine of ten, but about one magnetic run in fifty ended in another state."}}, "run_times": {"relaxation_and_ground_state": ["The learned potential PET-MAD, first guess at the structure, which DFT may not use (20 atoms): 15 s on 4 vCPUs (AMD EPYC).", "r²SCAN+rVV10 single point, 13 runs: from 8 s (20 atoms, 80 k-points, light settings) to 39 s (40 atoms, 48 k-points, spin-polarised, light settings) on 16 vCPUs (AMD EPYC), summing to 4.2 min.", "r²SCAN+rVV10 relaxation (20 atoms, 90 k-points, 8 steps): 27 s on 16 vCPUs (AMD EPYC).", "r²SCAN+rVV10 single point with band energies (20 atoms, 96 k-points, bands at 156 k-points): 24 s on 16 vCPUs (AMD EPYC).", "r²SCAN+rVV10 single point with density of states (20 atoms, 36 k-points, 288-point k-mesh for the density of states): 20 s on 16 vCPUs (AMD EPYC).", "r²SCAN+rVV10+SOC single point with density of states (20 atoms, 36 k-points, 288-point k-mesh for the density of states): 67 s on 16 vCPUs (AMD EPYC).", "Together these used 1.8 vCPU-hours."]}}